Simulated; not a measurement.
{"formula": "NaP15", "space_group": "P-1", "property": "self-trapping of a carrier as a small polaron", "of": {"carrier": "electron"}, "method": {"name": "r²SCAN+rVV10 supercell at one k-point, searched from several distortions in PBEsol, with the carrier's self-interaction avoided by taking its energy from an orbital of the distorted, neutral cell and its forces from a run with a twentieth of it", "program": "VASP 6.6.1, with our DFT code for the permittivities", "known_error": "In 34 cases in oxides and halides, of which only three were free holes, it agreed with measurement on whether a carrier traps itself."}, "notes": ["A starting distortion around a single atom was calculated for Na, and for no other element.", "Only a few of the crystal's bonds and sites were distorted, so a trap elsewhere isn't ruled out.", "The remaining notes are on the crystal's structure and ground state.", "The gap in r²SCAN+rVV10 is typically 20 to 30% too narrow, by our tests."], "structure": {"cell": {"a": 6.965, "b": 9.101, "c": 11.546, "alpha": 92.58, "beta": 100.03, "gamma": 106.96}, "sites": [["Na", "2i", 0.2109, 0.2113, 0.4985], ["P", "2i", 0.0122, 0.3392, 0.9037], ["P", "2i", 0.0221, 0.4446, 0.3361], ["P", "2i", 0.0193, 0.9013, 0.1614], ["P", "2i", 0.1073, 0.9133, 0.3515], ["P", "2i", 0.1054, 0.758, 0.7959], ["P", "2i", 0.2147, 0.5945, 0.2312], ["P", "2i", 0.2582, 0.4796, 0.6703], ["P", "2i", 0.2859, 0.8635, 0.6662], ["P", "2i", 0.3074, 0.9883, 0.0942], ["P", "2i", 0.3119, 0.4533, 0.8631], ["P", "2i", 0.3382, 0.6885, 0.9326], ["P", "2i", 0.3487, 0.8082, 0.3556], ["P", "2i", 0.3765, 0.2377, 0.1354], ["P", "2i", 0.4656, 0.0804, 0.7726], ["P", "2i", 0.4937, 0.7152, 0.6716]], "relaxed_in": "r²SCAN+rVV10", "starting_structure": "a calculated one from the Materials Project"}, "values": {"trapping_energy_eV": 0.0}, "ground_state": {"method": "r²SCAN+rVV10", "program": "our DFT code", "energy_above_hull_meV_per_atom": 0, "magnetic_order": "none"}, "notes_on_the_results": {"notes": ["The supercell has 64 atoms, and its images lie 9.7 Å apart. In that cell, at one mean-value k-point, away from Γ, VASP relaxed two starting distortions with PBEsol, in which none bound the electron, and then the likeliest of them with r²SCAN+rVV10. In r²SCAN+rVV10, at that k-point, the undistorted cell's lowest empty orbital is 100% on P, counting only what lies within spheres about the atoms, which would miss much of it if it is s-like.", "No self-trapped electron was found. From the likeliest starting structure it spread too far to count as localised in both functionals, even when the forces that it exerts on the atoms were artificially increased. So the trapping energy is given as 0. A large polaron, wider than the cell, isn't ruled out."]}, "run_times": {"this_property": ["Our DFT code, r²SCAN single point, 2 runs (32 atoms): 8 s (18 k-points) and 24 s (72 k-points) on 16 vCPUs (AMD EPYC).", "Our DFT code, r²SCAN single point with band energies, 3 runs (32 atoms, 18 k-points): from 15 s (bands at 30 k-points) to 31 s (bands at 96 k-points) on 16 vCPUs (AMD EPYC), summing to 71 s.", "Our DFT code, r²SCAN DFPT Γ-point phonons, permittivity and Born charges with their ground state (32 atoms, 24 k-points, further k-points of its own for the field's response): 4.3 min on 16 vCPUs (Intel Xeon)."]}}